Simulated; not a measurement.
{"kind": "a ferroelectric domain wall in a random alloy", "material": "Zn₀.₇₅₀Mg₀.₂₅₀O", "phase": "wurtzite (P6₃mc), whose non-polar parent has flat hexagonal layers. That phase is assumed, and needn't be the stable one, nor switch in practice", "condition": "on its own relaxed lattice", "wall": "180° wall on (11-20), the armchair inversion boundary", "method": "Plane-wave PAW DFT at 0 K, with no applied field and no zero-point energy, in the DFT code, whose builds are named with the runs below. The main method is r²SCAN+rVV10, on whose forces the structures were relaxed. The periodic cell has 240 sites and two walls, and is 24 Å long. It holds one random arrangement (number 1), with the guests spread evenly over the planes, and its lattice is the single domain's, relaxed in the host's shape. The wall's energy is the mean of four walls, from two cells in which the domains have changed places, so that the alloy's local preference for either domain cancels. One wall was then put at four places, 1.6 Å apart, which climbing elastic bands join, with the wall held flat, so that all the rows of atoms in one plane reverse together. A wall that moves row by row meets lower barriers. The learned potential PET-MAD proposed starts and steps. It relaxed 6 shaken copies of each single domain, 11 of each place of the wall and several starting paths for each band, and DFT tried the lowest. A copy of a single domain in which a row had reversed wasn't counted, though in a rich alloy one can be lower. The values in r²SCAN, PBEsol, LDA and HSE06 are single points on the main method's structures, stretched as each one's lattice of the pure host is, which tend to agree better than separate relaxations would. In a rich alloy the pure host's stretch leaves the other methods under stress. The DFT code's energies are on a shifted 2×2×1 k-mesh, at a cutoff of 540 eV (510 in HSE06). Its search for lower electronic states was on for each of those points, which were closed shells, without spin.", "numerical_checks": "One arrangement in a small cell is only a sample. Along one series of AlScN the wall's energy strayed from a smooth trend by up to about 20%. Barriers hold only for the cell that is named, since in AlN eight lone defects' effects on one changed by 100% of their mean size, on average, in a cell of twice the area.", "series": ["The 180° wall on (11-20), the armchair inversion boundary, in ZnO alloyed with Mg, in arrangement 1, changing the share of its Zn that is replaced", "The 180° wall on (11-20), the armchair inversion boundary, in ZnO with about 25% of its Zn replaced, in arrangement 1, changing the guests"], "lab_check": "No measured barrier or binding energy was found, nor any directly measured wall energy, so those are unchecked. The main method met five of six marks on walls' structure and gap, which were set beforehand. At GaN's (10-10) wall one domain's Ga layers lie 7.5 pm along c from the other's N layers, against a measured 8 ± 1 (7% less), and the wall expands by 4.7 pm, against 0 ± 4, which is the miss (1.7% of the planes' spacing; Labat et al., doi:10.1021/acsnano.5b03857). That plane is lower than (11-20), as is seen. The gap there is unchanged within 0.4%, where luminescence suggests a fall of 0.55% (arXiv:1607.04036). That met its mark only barely, so small changes of a gap shouldn't be trusted. In GaN with 31% Sc, the steps between facing columns are 2% larger for the metals, and 15% smaller for N, than those imaged in a film that its authors modelled at that share (arXiv:2312.08645).", "wall_energy_mJ_per_m2": {"r²SCAN+rVV10": 199, "r²SCAN": 182, "PBEsol": 177, "LDA": 202, "HSE06": 160}, "mean_barrier_of_the_three_steps_in_both_directions_mJ_per_m2": {"r²SCAN+rVV10": 120, "r²SCAN": 118, "PBEsol": 114, "LDA": 127, "HSE06": 119}, "agreement": "The methods agree on the sign of the wall's energy, and span 21% of the largest value. The methods agree on the sign of the mean barrier to one step of the wall, and span 10% of the largest value.", "frame": "The wall lies in the xy plane, with the domain A above it and B below, and a step moves it upwards, so that B grows. From the non-polar parent, A's cations are shifted against its anions towards +x, and B's towards −x, and at a 90° wall both towards +z as well. A row is a line of atoms along x.", "steps": [{"band": 1, "cations_in_the_rows_that_reverse": {"Zn": 6, "Mg": 2}, "barrier_upwards_and_downwards_eV": {"r²SCAN+rVV10": [0.846, 0.855], "r²SCAN": [0.841, 0.85], "PBEsol": [0.813, 0.822], "LDA": [0.888, 0.898], "HSE06": [0.853, 0.861]}}, {"band": 2, "cations_in_the_rows_that_reverse": {"Zn": 6, "Mg": 2}, "barrier_upwards_and_downwards_eV": {"r²SCAN+rVV10": [0.878, 0.855], "r²SCAN": [0.874, 0.851], "PBEsol": [0.842, 0.817], "LDA": [0.914, 0.886], "HSE06": [0.887, 0.86]}}, {"band": 3, "cations_in_the_rows_that_reverse": {"Zn": 6, "Mg": 2}, "barrier_upwards_and_downwards_eV": {"r²SCAN+rVV10": [0.88, 0.876], "r²SCAN": [0.876, 0.872], "PBEsol": [0.842, 0.835], "LDA": [0.911, 0.904], "HSE06": [0.879, 0.881]}}], "in_r²SCAN+rVV10": {"lattice_Å": {"a": 3.235, "c": 5.168}, "shift_between_the_domains_as_a_share_of_the_pure_host's": 0.974, "wall's_area_in_the_cell_Å2": 115.8, "pure_host's_wall_energy_mJ_per_m2": 213, "bonds_and_charges": {"about": "An ion's neighbours are the counter-ions within 1.27 times the mean of its three shortest bonds.", "in_a_single_domain": {"Zn": {"ions_by_number_of_neighbours": {"4": 90}, "shortest_mean_longest_bond_Å": [1.957, 1.97, 1.984], "least_and_most_Bader_charge": [1.27, 1.29]}, "O": {"least_and_most_Bader_charge": [-1.6, -1.29]}, "Mg": {"ions_by_number_of_neighbours": {"4": 30}, "shortest_mean_longest_bond_Å": [1.95, 1.96, 1.973], "least_and_most_Bader_charge": [1.73, 1.74]}}, "within_2.9_Å_of_the_walls": {"Zn": {"ions_by_number_of_neighbours": {"4": 48}, "shortest_mean_longest_bond_Å": [1.929, 1.969, 2.043], "least_and_most_Bader_charge": [1.27, 1.29]}, "O": {"least_and_most_Bader_charge": [-1.62, -1.29]}, "Mg": {"ions_by_number_of_neighbours": {"4": 16}, "shortest_mean_longest_bond_Å": [1.927, 1.957, 2.005], "least_and_most_Bader_charge": [1.73, 1.74]}}}}, "gap_on_the_k-mesh,_which_misses_Γ,_in_a_single_domain_and_with_the_walls_eV": {"r²SCAN+rVV10": [2.38, 2.39], "HSE06": [3.61, 3.62]}, "structure_in_r²SCAN+rVV10": {"about": "The atoms within 2.9 Å of the plane where the domains were joined, in Å.", "cell": [[10.336, 0.0, 0.0], [0.0, 11.207, 0.0], [0.019, 2.803, 24.409]], "atoms": ["Zn -0.432 4.583 -2.455", "Zn 2.169 6.446 -2.476", "O 0.188 6.445 -2.471", "O 2.791 4.581 -2.471", "Zn -0.450 10.188 -2.471", "Zn 2.156 0.834 -2.445", "O 0.182 0.843 -2.458", "O 2.786 10.181 -2.464", "Mg 4.759 4.582 -2.441", "Zn 7.317 6.452 -2.440", "O 5.342 6.448 -2.468", "O 7.929 4.582 -2.464", "Mg 4.751 10.202 -2.455", "Zn 7.321 0.854 -2.469", "O 5.347 0.848 -2.455", "O 7.915 10.186 -2.454", "Zn -0.406 1.795 -0.863", "Zn 2.193 3.623 -0.882", "O 0.169 3.640 -0.853", "O 2.790 1.780 -0.859", "Zn -0.375 7.387 -0.863", "Zn 2.180 9.245 -0.869", "O 0.141 9.258 -0.849", "O 2.740 7.392 -0.861", "Mg 4.789 1.801 -0.853", "Zn 7.354 3.636 -0.858", "O 5.323 3.653 -0.841", "O 7.890 1.777 -0.842", "Zn 4.782 7.414 -0.861", "Mg 7.367 9.230 -0.840", "O 5.371 9.255 -0.871", "O 7.931 7.379 -0.844", "Zn 0.212 10.201 0.880", "Zn 2.827 0.820 0.857", "O -0.364 0.846 0.863", "O 2.243 10.186 0.857", "Zn 0.232 4.593 0.868", "Zn 2.793 6.444 0.859", "O -0.321 6.443 0.860", "O 2.268 4.577 0.845", "Zn 5.404 10.197 0.860", "Mg 7.978 0.830 0.870", "O 4.870 0.851 0.858", "O 7.439 10.185 0.856", "Mg 5.393 4.602 0.861", "Zn 7.980 6.419 0.870", "O 4.823 6.450 0.846", "O 7.392 4.578 0.875", "Zn 0.263 7.395 2.463", "Zn 2.859 9.260 2.465", "O -0.378 9.251 2.475", "O 2.237 7.391 2.469", "Zn 0.273 1.782 2.457", "Zn 2.853 3.644 2.460", "O -0.351 3.642 2.465", "O 2.250 1.771 2.462", "Zn 5.429 7.375 2.442", "Mg 7.991 9.235 2.447", "O 4.836 9.253 2.475", "O 7.408 7.374 2.475", "Mg 5.413 1.769 2.489", "Zn 8.007 3.623 2.471", "O 4.823 3.631 2.455", "O 7.375 1.769 2.468"]}, "run_times": ["r²SCAN+rVV10 relaxation of the unit cell, with starts or steps proposed by the learned potential PET-MAD, and its Berry phases (4 atoms): 22 s on 8 vCPUs (AMD EPYC).", "r²SCAN+rVV10 relaxations and elastic bands of a clean wall in the DFT code, with starts or steps proposed by the learned potential PET-MAD (60 atoms): 844 s on 8 vCPUs (AMD EPYC).", "r²SCAN+rVV10 single points, with a search for lower electronic states (60 atoms): 84 s on 8 vCPUs (AMD EPYC).", "r²SCAN+rVV10 relaxations of the alloy's two single domains, in the DFT code, with starts or steps proposed by the learned potential PET-MAD (240 atoms): 553 s on 16 vCPUs (AMD EPYC).", "r²SCAN+rVV10 relaxations of the alloy with the wall at one place, in the DFT code, with starts or steps proposed by the learned potential PET-MAD, 5 runs (240 atoms): 217 to 287 s each on 16 vCPUs (AMD EPYC, Intel Xeon 6975P-C).", "r²SCAN+rVV10 elastic bands of one step of the wall, in the DFT code, with starts or steps proposed by the learned potential PET-MAD, 3 runs (240 atoms): 2,648 to 9,497 s each on 16 vCPUs (AMD EPYC, Intel Xeon).", "r²SCAN+rVV10 elastic band in the DFT code, repeated with more images, with starts or steps proposed by the learned potential PET-MAD (240 atoms): 4,671 s on 16 vCPUs (Intel Xeon).", "r²SCAN+rVV10 single points, with a search for lower electronic states (240 atoms): 810 s on 16 vCPUs (AMD EPYC).", "r²SCAN relaxation of the unit cell, with starts or steps proposed by the learned potential PET-MAD, and its Berry phases (4 atoms): 23 s on 8 vCPUs (AMD EPYC).", "r²SCAN single points, with a search for lower electronic states (240 atoms): 843 s on 16 vCPUs (AMD EPYC).", "PBEsol relaxation of the unit cell, with starts or steps proposed by the learned potential PET-MAD, and its Berry phases (4 atoms): 19 s on 8 vCPUs (AMD EPYC).", "PBEsol single points, with a search for lower electronic states (240 atoms): 1,246 s on 16 vCPUs (Intel Xeon).", "LDA relaxation of the unit cell, with starts or steps proposed by the learned potential PET-MAD, and its Berry phases (4 atoms): 22 s on 8 vCPUs (AMD EPYC).", "LDA single points, with a search for lower electronic states (240 atoms): 1,420 s on 16 vCPUs (AMD EPYC 9755).", "HSE06 relaxation of the unit cell, with starts or steps proposed by the learned potential PET-MAD (4 atoms): 25 s on 8 vCPUs (AMD EPYC).", "HSE06 single points, with a search for lower electronic states (240 atoms): 290 s on one H100."]}